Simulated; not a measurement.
{"formula": "Y2InAl", "space_group": "P4/mmm", "property": "Bader charges", "method": {"name": "r²SCAN, with Bader's analysis of the density", "program": "our DFT code", "known_error": "In our tests on over 100 crystals, our DFT code's and VASP's mean charges of an element differed by 0.01 e in the median, and by about 0.3 e at most, in perchlorates, where our DFT code's match a calculation with all the electrons."}, "notes": ["A Bader charge is not an oxidation state: in a salt it's usually smaller, and in an alloy it also counts how the atoms share the space.", "Our own script averages the atoms' charges, and gives any maximum of the density on a bond between two like atoms of a non-metal or metalloid to those atoms.", "Electrons between the atoms, as in an electride, count as an atom's unless the density has a maximum there."], "structure": {"cell": {"a": 3.658, "c": 7.46}, "sites": [["Y", "2g", 0, 0, 0.2597], ["In", "1c", 0.5, 0.5, 0], ["Al", "1d", 0.5, 0.5, 0.5]], "relaxed_in": "r²SCAN", "starting_structure": "a calculated one from the Alexandria database"}, "values": {"mean_charges_e": {"Y": 1.37, "In": -1.33, "Al": -1.41}, "mean_basin_volumes_Å3": {"Y": 18.2, "In": 33.0, "Al": 30.4}}, "ground_state": {"method": "r²SCAN", "program": "our DFT code", "energy_above_hull_meV_per_atom": 75, "magnetic_order": "none"}, "run_times": {"this_property": ["Our DFT code, r²SCAN single point with Bader charges (4 atoms, 2,028 k-points): 13 s on 4 vCPUs (AMD EPYC)."]}}